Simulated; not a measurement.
{"formula": "CaCuGe2O6", "space_group": "C2/c", "property": "Bader charges", "method": {"name": "r²SCAN+U (U = 3 eV on Cu), with Bader's analysis of the density", "program": "our DFT code", "known_error": "In our tests on over 100 crystals, our DFT code's and VASP's mean charges of an element differed by 0.01 e in the median, and by about 0.3 e at most, in perchlorates, where our DFT code's match a calculation with all the electrons."}, "notes": ["A Bader charge is not an oxidation state: in a salt it's usually smaller, and in an alloy it also counts how the atoms share the space.", "Our own script averages the atoms' charges, and gives any maximum of the density on a bond between two like atoms of a non-metal or metalloid to those atoms.", "The remaining notes are on the crystal's structure and ground state.", "A crystal with this formula and space group has been made, but this one began from another, predicted structure, and needn't have the same arrangement of atoms.", "In our tests on ten oxides and oxychlorides of divalent Cu, the gap in r²SCAN with a U missed measured ones by 0.4 eV on average, and was from 1.0 too narrow to 0.4 too wide.", "r²SCAN+U can choose the wrong magnetic order, or give one to a crystal that really has none."], "caution": "The crystal's structure or ground state is in some doubt; see the notes after the results.", "values": {"mean_charges_e": {"Ca": 1.62, "Cu": 1.25, "Ge": 2.49, "O": -1.31}, "mean_basin_volumes_Å3": {"Ca": 11.5, "Cu": 11.7, "Ge": 7.9, "O": 15.4}}, "structure": {"cell": {"a": 10.326, "b": 9.602, "c": 5.665, "beta": 110.34}, "sites": [["Ca", "4e", 0, 0.1042, 0.25], ["Cu", "4e", 0, 0.757, 0.25], ["Ge", "8f", 0.1961, 0.415, 0.2028], ["O", "8f", 0.1157, 0.258, 0.0881], ["O", "8f", 0.1242, 0.0911, 0.6726], ["O", "8f", 0.1397, 0.4615, 0.4554]], "relaxed_in": "r²SCAN+U (U = 3 eV on Cu)", "starting_structure": "a calculated one from the Alexandria database"}, "ground_state": {"method": "r²SCAN+U", "program": "our DFT code", "energy_above_hull_meV_per_atom": 58, "magnetic_order": "ferromagnetic", "kind_of_order_is_decided_in_this_method": false}, "notes_on_the_results": {"notes": ["The remaining notes are on the crystal's structure and ground state.", "Another structure of this formula, a measured one (COD 2100248) in space group P2_1/c, lies 32 meV per atom below the crystal.", "The magnetic order is undecided, since the lowest states are too close to rank with confidence.", "The gap depends on the order: in r²SCAN+U and on the same k-points, another state, with opposed spins and no net moment, has a gap that is 0.15 eV wider."]}, "run_times": {"this_property": ["Our DFT code, r²SCAN+U single point with Bader charges (20 atoms, 160 k-points, spin-polarised): 78 s on 16 vCPUs (Intel Xeon)."]}}